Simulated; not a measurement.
{"formula": "C12H8Cl2CoN4S2", "space_group": "P-1", "property": "effective masses", "method": {"name": "r²SCAN+rVV10 without spin–orbit coupling or phonons, as the bare bands' conductivity masses, averaged over each edge's carriers at 300 K", "program": "The DFT code and BoltzTraP2 26.3.1"}, "notes": ["A carrier's mass is the harmonic mean over directions.", "The distance to the next band is the least at one k-point, among the states within 0.1 eV of the edge.", "A density-of-states mass is that of one band with both spins which would hold as many carriers.", "The moments are held in their order, which a real crystal may have lost at 300 K. Another order, even of nearly the same energy, can halve or double a heavy mass.", "Values are capped at 50 mₑ. A heavier mass is only rough, and the interpolation's noise can make it far too light.", "Coordinates of k are in the reciprocal axes of the conventional cell.", "The remaining notes are on the crystal's structure and ground state.", "Without a U, the gap in r²SCAN+rVV10 of a compound with moments on an open d shell can be several times too narrow.", "r²SCAN+rVV10 can choose the wrong magnetic order, or give one to a crystal that really has none."], "caution": "Some of these results are doubtful; see the notes after them.", "values": {"electron_mass_mₑ": 18, "electron_masses_by_direction_mₑ": {"at 4° from [1−10]": 7.8, "at 15° from c": 37, "at 18° from [11−1]": "over 50"}, "electron_density_of_states_mass_mₑ": 6.2, "effective_density_of_conduction_states_at_300_K_per_cm3": 3.9e+20, "conduction_bottom_at": "zone-boundary point k = (0, 0.5, 0)", "distance_to_the_next_conduction_band_of_its_spin_eV": 0.52, "distance_to_the_conduction_bottom_of_the_other_spin_eV": 0.83, "hole_mass_mₑ": 3.7, "hole_masses_by_direction_mₑ": {"along [1−10]": 1.2, "at 10° from [110]": "over 50", "at 4° from the normal to the ab plane": "over 50"}, "hole_density_of_states_mass_mₑ": 5.4, "effective_density_of_valence_states_at_300_K_per_cm3": 3.2e+20, "valence_top_at": "zone-boundary point k = (0, 0, 0.5)", "distance_to_the_next_valence_band_of_its_spin_eV": 0.3, "distance_to_the_valence_top_of_the_other_spin_eV": 0.33}, "structure": {"cell": {"a": 7.983, "b": 9.184, "c": 10.438, "alpha": 72.77, "beta": 83.65, "gamma": 81.29}, "sites": [["Co", "1a", 0, 0, 0], ["Co", "1e", 0.5, 0.5, 0], ["C", "2i", 0.0121, 0.8648, 0.7622], ["C", "2i", 0.0355, 0.1608, 0.3521], ["C", "2i", 0.1121, 0.6454, 0.0971], ["C", "2i", 0.1932, 0.0921, 0.3969], ["C", "2i", 0.2364, 0.979, 0.217], ["C", "2i", 0.2412, 0.4274, 0.6978], ["C", "2i", 0.2853, 0.5419, 0.5838], ["C", "2i", 0.2979, 1.0019, 0.3275], ["C", "2i", 0.3075, 0.4188, 0.8175], ["C", "2i", 0.3932, 0.6429, 0.5931], ["C", "2i", 0.396, 0.8436, 0.9294], ["C", "2i", 0.4532, 0.6261, 0.7164], ["N", "2i", 0.0542, 0.7746, 0.0808], ["N", "2i", 0.0845, 0.0444, 0.1719], ["N", "2i", 0.4118, 0.516, 0.8279], ["N", "2i", 0.4554, 0.7144, 0.9624], ["H", "2i", 0.0469, 0.7667, 0.5963], ["H", "2i", 0.1329, 0.8111, 0.8028], ["H", "2i", 0.1561, 0.3471, 0.6958], ["H", "2i", 0.2751, 0.3319, 0.9088], ["H", "2i", 0.3124, 0.9064, 0.1619], ["H", "2i", 0.4244, 0.952, 0.3566], ["H", "2i", 0.4319, 0.7322, 0.5061], ["H", "2i", 0.4616, 0.2981, 0.273], ["S", "2i", 0.1914, 0.4672, 0.1208], ["S", "2i", 0.309, 0.0219, 0.8857], ["Cl", "2i", 0.2074, 0.5612, 0.4313], ["Cl", "2i", 0.2581, 0.1163, 0.541]], "relaxed_in": "r²SCAN+rVV10", "starting_structure": "a measured one from the Crystallography Open Database"}, "ground_state": {"method": "r²SCAN+rVV10", "program": "dft", "energy_above_hull_meV_per_atom": 341, "magnetic_order": "ferrimagnetic", "kind_of_order_is_decided_in_this_method": false}, "notes_on_the_results": {"notes": ["Electrons, whose edge lies at the zone-boundary point k = (0, 0.5, 0): 7.76 mₑ at 4° from [1−10], 37.2 at 15° from c and 110 at 18° from [11−1], with a harmonic mean of 18.2. Their density-of-states mass, that of one band with both spins which would hold as many carriers as all their valleys do, is 6.25 mₑ. At the edge's own wavevector, the next band of its spin lies 0.61 eV higher. Among the states within 0.1 eV of the edge, that vertical distance falls to about 0.52 eV. The other spin's edge lies about 0.83 eV higher.", "Holes, whose edge lies at the zone-boundary point k = (0, 0, 0.5): 1.25 mₑ along [1−10], 96 at 10° from [110] and 560 at 4° from the normal to the ab plane, with a harmonic mean of 3.70. Their density-of-states mass, that of one band with both spins which would hold as many carriers as all their valleys do, is 5.41 mₑ. At the edge's own wavevector, the next band of its spin lies 0.47 eV lower. Among the states within 0.1 eV of the edge, that vertical distance falls to about 0.30 eV. The other spin's edge lies about 0.33 eV lower.", "HSE06 puts the valence top at zone-boundary point k = (0.5, 0.5, 0), so the holes' masses may differ from these.", "The gap of these bands, 0.97 eV, is well under HSE06's, 2.80, but HSE06 can overstate the gaps of such compounds, so either may be the nearer.", "The remaining notes are on the crystal's structure and ground state.", "Its volume ends 6% smaller than in the measured structure from which it began. The calculation leaves out thermal and zero-point expansion.", "An atom of Co has a shortest bond of 1.88 Å, against 2.05 in the starting structure. So it may have ended in a lower spin state than the real crystal's, and then the structure, moments and gap aren't the real one's.", "The magnetic order is undecided, since the lowest states are too close to rank with confidence."], "on_the_method": {"known_error": "We have no test on magnets or on bands as narrow as its electrons' and holes', whose masses depend strongly on the functional, and whose real carriers often hop as small polarons."}}, "run_times": {"this_property": ["r²SCAN+rVV10 single point with band energies, 5 runs (58 atoms, 64 k-points, spin-polarised): from 1.9 min (bands at 46 k-points) to 5.5 min (bands at 320 k-points) on 16 vCPUs (AMD EPYC), summing to 18 min.", "BoltzTraP2, band interpolation and Boltzmann transport (58 atoms, 4 bands, 584 irreducible k-points): 4 s on 4 vCPUs (AMD EPYC).", "Together these used 4.9 vCPU-hours."]}}